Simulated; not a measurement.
{"formula": "V7Ni6", "space_group": "R-3m", "property": "relaxed structure and formation energy", "method": {"name": "r²SCAN", "program": "dft", "known_error": "On magnetic metals in our tests, it missed measured formation enthalpies by 0.08 eV per atom and volumes by 2% on average. Its competing phases and elements may have used any of our builds. Put on one zero, their energies agreed within 0.13 meV per atom in nine of ten, but about one magnetic run in fifty ended in another state."}, "notes": ["A learned potential took the relaxation's first steps, and DFT finished it. No distortion of lower symmetry was looked for, except any that an order of spins or orbitals brings, so the crystal may be unstable against one.", "The hull is built from a list of measured and predicted phases of these elements, in the same method. Most of those were relaxed by a learned potential and then loosely by DFT, which in a few left the potential's cell as it was.", "In our tests the cohesive energies of 22 transition metals missed by 0.4 eV per atom on average, and a compound carries its elements' errors in proportion.", "The states at the Fermi level are averaged over about 0.1 eV.", "A label such as V1 counts that element's sites, in the structure's order.", "The formation energy is relative to bcc V and ferromagnetic fcc Ni.", "Our list of phases has no other structure of this formula, so none was compared.", "r²SCAN can give a metal moments that are too large, or that the real one lacks, and can choose the wrong order.", "r²SCAN's large moments on V made several metals' volumes over 5% too large in our tests."], "values": {"formation_energy_eV_per_atom": -0.173, "energy_above_hull_meV_per_atom": 27, "cohesive_energy_eV_per_atom": 4.84, "band_gap_eV": 0.0, "states_at_fermi_level_per_eV_per_atom": 0.9, "unenhanced_sommerfeld_coefficient_mJ_per_K2_per_mol_of_atoms": 2.13, "density_g_per_cm3": 7.48, "volume_Å3_per_atom": 12.1, "magnetic_order": "antiferromagnetic", "kind_of_order_is_decided_in_this_method": true, "net_moment_μB_per_formula_unit": 0.0, "dimensions_of_bonding": 3, "is_polar": false, "nearest_neighbours_Å": {"Ni–Ni": 2.3, "V–V": 2.3, "V–Ni": 2.38}, "neighbours": {"V1": "6 Ni at 2.38 Å and 6 V at 2.72 Å [icosahedron]", "V2": "6 Ni (3 at 2.55 and 3 at 2.65 Å) and 9 V (3 at 2.70, 3 at 2.90 and 3 at 2.96 Å)", "V3": "7 V (1 at 2.63, 3 at 2.72 and 3 at 2.81 Å) and 9 Ni (3 at 2.70 and 6 at 2.81 Å)", "V4": "8 V (1 at 2.30 and 7 at 2.63 to 2.96 Å) and 6 Ni at 2.57 Å", "Ni": "4 Ni (2 at 2.30 and 2 at 2.36 Å) and 8 V at 2.38 to 2.81 Å [icosahedron]"}, "lowest_mixture_of_other_formulas": [{"formula": "V3Ni2", "space_group": "P2/m", "share_of_atoms": 0.769, "formation_energy_eV_per_atom": -0.192, "structure_is_from": "the Materials Project"}, {"formula": "VNi2", "space_group": "Immm", "share_of_atoms": 0.231, "formation_energy_eV_per_atom": -0.226, "structure_is_from": "the Materials Project"}], "energy_above_that_mixture_meV_per_atom": 27}, "structure": {"cell": {"a": 4.665, "c": 25.034}, "sites": [["V", "3a", 0, 0, 0], ["V", "6c", 0, 0, 0.1639], ["V", "6c", 0, 0, 0.349], ["V", "6c", 0, 0, 0.4541], ["Ni", "18h", 0.1646, 0.8354, 0.7446]], "relaxed_in": "r²SCAN", "before_relaxation": {"source": "a calculated one from the Open Quantum Materials Database", "space_group": "R-3m", "cell": {"a": 4.667, "c": 24.852}, "sites": [["V", "3a", 0, 0, 0], ["V", "6c", 0, 0, 0.1641], ["V", "6c", 0, 0, 0.3498], ["V", "6c", 0, 0, 0.4555], ["Ni", "18h", 0.1646, 0.8354, 0.7449]]}}, "notes_on_the_results": {"notes": ["The relaxed crystal is itself among the listed phases, one built by analogy with a form of Nb₇Ni₆."]}, "run_times": {"relaxation_and_ground_state": ["The learned potential PET-OMat, first guess at the structure, which DFT may not use (13 atoms): 9 s on 4 vCPUs (AMD EPYC).", "r²SCAN single point (13 atoms, 64 k-points, spin-polarised): 7.4 min on 4 vCPUs (Intel Xeon).", "r²SCAN relaxation, 2 runs (13 atoms, 256 k-points, spin-polarised, 6 steps): 41 to 54 s each on 16 vCPUs (Intel Xeon).", "r²SCAN single point, 29 runs (13 atoms, 256 k-points, light settings): from 30 s to 3.4 min (spin-polarised) on 4 vCPUs (Intel Xeon), summing to 45 min.", "r²SCAN single point, 25 runs (spin-polarised): from 10 s (13 atoms, 578 k-points) to 1.8 min (26 atoms, 128 k-points, light settings) on 16 vCPUs, summing to 20 min.", "r²SCAN single point with band energies (13 atoms, 578 k-points, bands at 154 k-points, spin-polarised): 50 s on 16 vCPUs (Intel Xeon).", "Together these used 9.5 vCPU-hours."]}}